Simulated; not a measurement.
{"subject": "A step of wet etching: the Si–H bond of SiH(OH)₂–H, attacked in water by HO₂⁻, as an oxidant, with 3 further water molecules", "context": "The molecule can be a dissolved product of etching. The etchant is met in the SC-1 clean. Clusters and etchants are crossed systematically, so this needn't be a workable etch, and one step's rate isn't a film's etch rate.", "cluster_smiles": "O[SiH:1](O)[H:2]", "etchant_smiles": "[O-:3][OH:4]", "numbered_atoms": "1 is the centre, 2 leaves it, and 3 or an atom like it attacks, and parts from 4. Protons on N, O, S and halogens are free to move, so the names are of the starting forms.", "total_charge": -1, "method": {"search": "A learned potential (OrbMol-v2), with a correction for the solvent that we fitted to DFT, searched at random for the complexes, intermediates and saddles, with protons passing directly or by way of the other molecules. It kept only paths on which the named etchant breaks the named bond, though a water may bind the centre too, and which leave the cluster's other bonds whole. So an attack by another of the molecules, on another bond or on a capping group may be faster. Most of that search ran on a quicker network that we taught to copy the potential, which then refined the lowest. All structures are closed shells, so no path by way of radicals, or of the solid's own electrons and holes, was searched.", "structures_and_vibrations": "B3LYP-D4 in PySCF, in a C-PCM continuum of water with SMD's radii (but at least 2 Å for metals), then converged the lowest candidates, followed each saddle downhill to both its ends by relaxations in short steps, and gave the vibrations, by differences of its forces. Its basis is def2-SVP on H to F, and def2-TZVP on heavier atoms without the main groups' f functions, with diffuse functions on N, chalcogens and halogens. Every structure, vibration and energy here is from DFT or beyond. ", "energies": "Final energies are single points by PySCF, in the def2-TZVPD basis with density fitting, in SMD's continuum of water at 25 °C, with SMD18's radii for Br and I and at least 2 Å for each metal. Elements past Kr have def2's scalar-relativistic core potentials, and there is no other relativity, no spin–orbit coupling and no counterpoise correction. The second continuum is C-PCM, with 1.2 times the van der Waals radii (1.32 Å for H, and at least 2.4 Å for metals) and no surface tensions. The values in a vacuum are on the same structures. There most ions with two or more negative charges don't bind their last electrons, which only the basis holds in. CCSD(T) is a composite estimate of its basis limit in a vacuum, with ωB97M-V's solvation energy added: Hartree–Fock in quadruple zeta, MP2's correlation extrapolated from triple and quadruple zeta (both by PySCF), and Psi4's DLPNO-CCSD(T) less its local MP2 in triple zeta, with its normal cut-offs, but for a tight one on pairs and looser ones on triples. The bases are jun-cc-pV(n+d)Z for H, B to F and Al to Cl, cc-pwCVnZ for the d block, and aug-cc-pwCVnZ less its highest diffuse shell for the heavier p block, with core potentials from Cu on. The d block's outer cores and the heavier p block's d shells are correlated, and other cores are frozen. On 14 small reactions of ours, the local approximation was 0.014 eV (0.6% of their mean size) from canonical CCSD(T) on average, and at most 0.04 eV (3%), and bound every complex a little too weakly.", "charges_and_bond_orders": "Charges, Wiberg's bond orders (both in intrinsic atomic orbitals) and frontier levels are ωB97M-V's in SMD. Atoms are numbered by their lines in that point's own structure, and angles are in degrees.", "free_energies": "A free energy adds to each method's energy the zero-point and thermal terms of a rigid rotor and harmonic oscillator, with Grimme's free-rotor entropy for soft modes, at 1 mol/L. Each state is the lowest arrangement that was found for it, with no symmetry number or entropy of conformers, so values are for one bond. Changes of conformer and of hydrogen bonds, the moves of protons away from an intermediate's centre or within the reactants' and products' complexes, and a metal's uptake of water are all taken to be fast.", "barriers_and_rates": "The barrier is the largest rise in free energy along the path, from the separate reactants, their complex, or any intermediate that is reached before that rise's top. B3LYP-D4, with estimated thermal terms, judges which minima off the path are so reached. But where such a minimum seemed deep enough to raise the barrier, and its way in lay within about 30 kJ/mol of that top, ωB97M-V at 25 °C settles it for all methods. Every method's barrier is along the path that is lowest by ωB97M-V, which needn't be its own lowest. Rates are Eyring's, with no tunnelling or recrossing. The continuum is that of pure water at 25 °C at every temperature, which is a rough stand-in for a hot or concentrated bath, and its own entropy is counted in the energy. Bringing molecules together costs a gas's entropy here, so a barrier from the separate reactants probably grows too fast with temperature, by roughly 15 kJ/mol in 100 K, and these rates give no reliable activation energy."}, "known_errors": "These calculations missed their check against measurements, in every method. On 31 measured rates of molecules in water, ωB97M-V's barriers are 13 kJ/mol (17%) off on average, which is over a hundredfold in rate. It orders 49 of 53 clearly different pairs of molecules' rates rightly, but its differences are about as far off as the measured ones are large. Against 19 etch rates of Si, Ge and their compounds, each taken as one site's barrier, it's 27 kJ/mol (30%) off, and orders only 16 of 21 clear pairs rightly, so it doesn't predict selectivities. Its 22 activation energies are 30 kJ/mol (51%) too low on average. No molecule tested an oxidation, fluoride's attack on Si, or any bond of Si or Ge but Si–O, and nothing tested HfO₂, ZrO₂, a low-k film or any III–V compound but AlN. For Si–Si and Si–H bonds, ωB97M-V's barriers are 4 kJ/mol (5%) off on average against five etch rates of silicon, in baths with no oxidant. In our oxidations by peroxides, ωB97M-V is on average 14 kJ/mol (about 12% of the barrier) above CCSD(T) at 100 highest saddles whose O–O is over 1.7 Å, by up to 49, but on average level with it at 292 shorter ones. So a barrier with a long O–O is probably too high, and its choice between two mechanisms with unlike O–O lengths is unreliable. The products' complex is the lowest oxidised form that was found, which may lie further steps beyond the last saddle. In our own tests, three new searches in place of the one, with an earlier and less thorough way of following them up, moved 102 barriers by 4 kJ/mol (6%) on average, 13 of them by over 10, and by at most 26. Converging and vibrating the structures again in a triple-zeta basis on every atom moved 21 smaller cases' barriers by 1.2 kJ/mol (1.4%) on average, and by at most 4. The forces leave out the grid's response. Adding it, on a finer grid, moved 34 structures' free energies by 0.3 kJ/mol on average (0.4% of a typical barrier), and by at most 3.", "separate_reactants": {"about": "The zero of every level is the cluster alone at 1 mol/L, and the etchant together with its waters at 1 mol/L, each in the continuum. The etchant's waters are arranged as in a further search, for forms with fewer hydrogen bonds, whose softer vibrations lower the free energy. ", "cluster": {"centre": "Si2", "centre's_charge": 1.41, "centre's_neighbours": [{"atoms": "Si2–H5", "group": "H, which leaves", "length_ang": 1.48, "bond_order": 0.87, "charge": -0.22}, {"atoms": "Si2–O1", "group": "OH", "length_ang": 1.652, "bond_order": 0.76, "charge": -0.92, "hydrogen_bonds_accepted": 0, "angle_from_the_leaving_atom": 110}, {"atoms": "Si2–O3", "group": "OH", "length_ang": 1.651, "bond_order": 0.76, "charge": -0.92, "hydrogen_bonds_accepted": 0, "angle_from_the_leaving_atom": 110}, {"atoms": "Si2–H6", "group": "H", "length_ang": 1.472, "bond_order": 0.89, "charge": -0.19, "angle_from_the_leaving_atom": 114}], "highest_filled_eV": -11.205, "lowest_empty_eV": 0.909}, "etchant_with_its_waters": {"molecules": "HO₂⁻ + 3 H₂O", "highest_filled_eV": -8.871, "imaginary_modes_counted_as_real_per_cm": ["54i"]}}, "mechanism": "oxidation in several steps", "lowest_path_found": [{"point": "the reactants' complex", "molecules": "SiH₃O₂⁻ + H₂O₂ + 3 H₂O", "free_energy_at_25_C_kJ_per_mol": {"ωB97M-V": 2.1, "PBE0-D3(BJ)": -3.6, "r²SCAN-D4": -6.3, "LC-ωPBE-D3(BJ)": 4.9, "CCSD(T)": 2.6, "ωB97M-V in C-PCM": -6.4}, "energy_without_thermal_terms_by_ωB97M-V_kJ_per_mol": -68.3, "centre": "Si2", "centre's_charge": 1.36, "centre's_neighbours": [{"atoms": "Si2–H4", "group": "H, which leaves", "length_ang": 1.495, "bond_order": 0.83, "charge": -0.25}, {"atoms": "Si2–O1", "group": "OH", "length_ang": 1.669, "bond_order": 0.72, "charge": -0.95, "hydrogen_bonds_accepted": 0, "angle_from_the_leaving_atom": 108}, {"atoms": "Si2–O3", "group": "O", "length_ang": 1.608, "bond_order": 0.91, "charge": -1.04, "hydrogen_bonds_accepted": 3, "angle_from_the_leaving_atom": 111}, {"atoms": "Si2–H11", "group": "H", "length_ang": 1.491, "bond_order": 0.85, "charge": -0.23, "angle_from_the_leaving_atom": 108}]}, {"point": "saddle 1", "what": "Between the two ends of its descents, Si2–O5 forms.", "unstable_mode_per_cm": "122i", "that_mode_mostly_changes": ["Si2–O5"], "free_energy_at_25_C_kJ_per_mol": {"ωB97M-V": 34.3, "PBE0-D3(BJ)": 35.8, "r²SCAN-D4": 27.6, "LC-ωPBE-D3(BJ)": 42.4, "CCSD(T)": 37.9, "ωB97M-V in C-PCM": 25.8}, "energy_without_thermal_terms_by_ωB97M-V_kJ_per_mol": -43.2, "centre": "Si2", "centre's_charge": 1.35, "centre's_neighbours": [{"atoms": "Si2–H4", "group": "H, which leaves", "length_ang": 1.485, "bond_order": 0.82, "charge": -0.25}, {"atoms": "Si2–O1", "group": "OH", "length_ang": 1.665, "bond_order": 0.74, "charge": -0.94, "hydrogen_bonds_accepted": 0, "angle_from_the_leaving_atom": 120}, {"atoms": "Si2–O3", "group": "OH", "length_ang": 1.667, "bond_order": 0.74, "charge": -0.94, "hydrogen_bonds_accepted": 0, "angle_from_the_leaving_atom": 115}, {"atoms": "Si2–O5", "group": "O(O)", "length_ang": 2.292, "bond_order": 0.22, "charge": -0.54, "hydrogen_bonds_accepted": 2, "angle_from_the_leaving_atom": 75}, {"atoms": "Si2–H11", "group": "H", "length_ang": 1.503, "bond_order": 0.82, "charge": -0.26, "angle_from_the_leaving_atom": 102}]}, {"point": "intermediate 1", "what": "an adduct", "molecules": "SiH₅O₄⁻ + 3 H₂O", "free_energy_at_25_C_kJ_per_mol": {"ωB97M-V": 12.4, "PBE0-D3(BJ)": 13.9, "r²SCAN-D4": 8.6, "LC-ωPBE-D3(BJ)": 20.2, "CCSD(T)": 14.5, "ωB97M-V in C-PCM": 4.3}, "energy_without_thermal_terms_by_ωB97M-V_kJ_per_mol": -67.9, "centre": "Si2", "centre's_charge": 1.36, "centre's_neighbours": [{"atoms": "Si2–H4", "group": "H, which leaves", "length_ang": 1.494, "bond_order": 0.82, "charge": -0.27}, {"atoms": "Si2–O1", "group": "OH", "length_ang": 1.763, "bond_order": 0.58, "charge": -0.97, "hydrogen_bonds_accepted": 0, "angle_from_the_leaving_atom": 94}, {"atoms": "Si2–O3", "group": "OH", "length_ang": 1.71, "bond_order": 0.64, "charge": -0.9, "hydrogen_bonds_accepted": 1, "angle_from_the_leaving_atom": 114}, {"atoms": "Si2–O5", "group": "O(O)", "length_ang": 1.846, "bond_order": 0.48, "charge": -0.55, "hydrogen_bonds_accepted": 1, "angle_from_the_leaving_atom": 89}, {"atoms": "Si2–H11", "group": "H", "length_ang": 1.496, "bond_order": 0.81, "charge": -0.26, "angle_from_the_leaving_atom": 128}]}, {"point": "saddle 2", "what": "Between the two ends of its descents, H4–O5 forms, Si2–H4 breaks, O5–O6 breaks and H10 moves from O1 to O6.", "unstable_mode_per_cm": "664i", "that_mode_mostly_changes": ["H4–O5", "O5–O6"], "free_energy_at_25_C_kJ_per_mol": {"ωB97M-V": 67.2, "PBE0-D3(BJ)": 51.1, "r²SCAN-D4": 16.9, "LC-ωPBE-D3(BJ)": 91.6, "CCSD(T)": 54.0, "ωB97M-V in C-PCM": 56.4}, "energy_without_thermal_terms_by_ωB97M-V_kJ_per_mol": -5.8, "centre": "Si2", "centre's_charge": 1.46, "centre's_neighbours": [{"atoms": "Si2–H4", "group": "H, which leaves", "length_ang": 1.62, "bond_order": 0.53, "charge": -0.2}, {"atoms": "Si2–O1", "group": "OH", "length_ang": 1.711, "bond_order": 0.6, "charge": -0.92, "hydrogen_bonds_accepted": 1, "angle_from_the_leaving_atom": 161}, {"atoms": "Si2–O3", "group": "OH", "length_ang": 1.692, "bond_order": 0.66, "charge": -0.9, "hydrogen_bonds_accepted": 1, "angle_from_the_leaving_atom": 94}, {"atoms": "Si2–O5", "group": "O(O)", "length_ang": 1.701, "bond_order": 0.66, "charge": -0.59, "hydrogen_bonds_accepted": 0, "angle_from_the_leaving_atom": 63}, {"atoms": "Si2–H11", "group": "H", "length_ang": 1.492, "bond_order": 0.8, "charge": -0.26, "angle_from_the_leaving_atom": 94}], "other_changing_bonds": [{"atoms": "H4–O5", "length_ang": 1.734, "bond_order": 0.21}, {"atoms": "O5–O6", "length_ang": 1.704, "bond_order": 0.71}]}, {"point": "the products' complex", "molecules": "SiH₃O₃⁻ + 4 H₂O", "free_energy_at_25_C_kJ_per_mol": {"ωB97M-V": -438.6, "PBE0-D3(BJ)": -435.4, "r²SCAN-D4": -442.0, "LC-ωPBE-D3(BJ)": -433.0, "CCSD(T)": -447.0, "ωB97M-V in C-PCM": -442.4}, "energy_without_thermal_terms_by_ωB97M-V_kJ_per_mol": -526.1, "centre": "Si2", "centre's_charge": 1.61, "centre's_neighbours": [{"atoms": "Si2–H4", "group": "H(O), which leaves", "length_ang": 2.765, "bond_order": 0, "charge": 0.37}, {"atoms": "Si2–O1", "group": "OH", "length_ang": 1.671, "bond_order": 0.71, "charge": -0.95, "hydrogen_bonds_accepted": 0}, {"atoms": "Si2–O3", "group": "OH", "length_ang": 1.668, "bond_order": 0.71, "charge": -0.96, "hydrogen_bonds_accepted": 0}, {"atoms": "Si2–O5", "group": "O", "length_ang": 1.597, "bond_order": 0.95, "charge": -1.1, "hydrogen_bonds_accepted": 1}, {"atoms": "Si2–H11", "group": "H", "length_ang": 1.482, "bond_order": 0.83, "charge": -0.24}]}], "barrier": {"at_25_C_kJ_per_mol": {"ωB97M-V": 67.2, "PBE0-D3(BJ)": 54.7, "r²SCAN-D4": 34.0, "LC-ωPBE-D3(BJ)": 91.6, "CCSD(T)": 54.0, "ωB97M-V in C-PCM": 62.8}, "range_over_the_methods_kJ_per_mol": 57.6, "that_range_as_percent_of_ωB97M-V's_barrier": 86, "by_ωB97M-V_it_runs": "from the separate reactants to saddle 2", "its_parts_by_ωB97M-V_kJ_per_mol": {"energy_in_a_vacuum": -72.0, "the_continuum": 66.2, "zero_point_energy": 13.6, "thermal_enthalpy": -6.6, "minus_T_times_entropy": 66.0}, "the_same_rise_by_the_structures'_B3LYP-D4_kJ_per_mol": 57.6}, "rates": [{"celsius": 25, "barrier_by_ωB97M-V_kJ_per_mol": 67.2, "log10_of_the_rate_per_second_with_1_mol_per_L_of_etchant": {"ωB97M-V": 1.0, "PBE0-D3(BJ)": 3.2, "r²SCAN-D4": 6.8, "LC-ωPBE-D3(BJ)": -3.3, "CCSD(T)": 3.3, "ωB97M-V in C-PCM": 1.8}, "log10_of_the_dilute_rate_constant_from_the_separate_reactants_by_ωB97M-V_L_per_mol_s": 1.0}, {"celsius": 80, "barrier_by_ωB97M-V_kJ_per_mol": 78.7, "log10_of_the_rate_per_second_with_1_mol_per_L_of_etchant": {"ωB97M-V": 1.2, "PBE0-D3(BJ)": 3.6, "r²SCAN-D4": 7.1, "LC-ωPBE-D3(BJ)": -2.4, "CCSD(T)": 3.2, "ωB97M-V in C-PCM": 2.8}}], "net_reaction": {"about": "That bond's reaction with the neutral reagent, between separate molecules in the continuum with no explicit water, each at 1 mol/L but for water, which is pure. The path's own products may differ from these, as by taking up water. Against eight measured equilibria, ωB97M-V's net reactions are 28 kJ/mol (109%) too favourable for the four in which HF replaces a borate's OH, and 6 (47%) off on average for the rest.", "smiles": "OO + O[SiH2]O >> O + O[SiH](O)O", "free_energy_at_25_C_kJ_per_mol": {"ωB97M-V": -448.9, "PBE0-D3(BJ)": -442.6, "r²SCAN-D4": -446.3, "LC-ωPBE-D3(BJ)": -449.0, "CCSD(T)": -460.8, "ωB97M-V in C-PCM": -446.6}, "energy_without_thermal_terms_by_ωB97M-V_kJ_per_mol": -466.2}, "starts_in_the_search": 8496, "series": ["Si–H, with H or OH on the centre, in which what changes is the number of OH groups on the centre", "SiH(OH)₂–H with each etchant"], "structures_ang": {"the separate cluster": ["O 0.505 1.329 0.428", "Si -0.413 0.095 -0.174", "O 0.487 -1.101 -0.873", "H 0.934 1.222 1.292", "H -1.244 -0.478 0.908", "H -1.193 0.689 -1.272", "H 0.925 -1.757 -0.309"], "the reactants' complex": ["O 0.556 2.023 -1.410", "Si -0.916 1.544 -0.784", "O -0.728 0.541 0.459", "H -1.692 0.898 -1.886", "O 2.319 0.147 -0.327", "O 1.776 0.069 1.010", "O 1.484 -2.201 -1.283", "O -0.932 -2.035 -0.067", "O -1.754 1.036 2.859", "H 1.291 1.411 -1.175", "H -1.616 2.810 -0.422", "H 0.789 0.268 0.855", "H -1.363 0.875 1.952", "H 2.085 -0.750 -0.711", "H 0.582 -2.224 -0.862", "H -1.688 -2.168 -0.658", "H -0.918 -1.048 0.133", "H -1.233 1.764 3.227", "H 1.958 -2.959 -0.911"], "saddle 1": ["O 0.586 0.091 -2.312", "Si 1.776 0.425 -1.197", "O 2.655 -0.851 -0.583", "H 1.621 1.579 -0.275", "O 0.120 -0.188 0.264", "O -0.848 -1.077 -0.380", "O -1.208 2.005 0.899", "O -3.201 0.254 0.245", "O 1.422 -1.812 1.821", "H -0.185 -0.355 -1.896", "H 2.804 0.935 -2.168", "H 2.305 -1.297 0.216", "H -1.721 -0.671 -0.146", "H -0.636 1.216 0.644", "H -1.033 2.677 0.223", "H -2.645 1.016 0.541", "H -3.639 -0.068 1.048", "H 1.022 -2.690 1.738", "H 0.806 -1.190 1.317"], "intermediate 1": ["O 1.085 -3.414 0.244", "Si 1.190 -1.657 0.146", "O -0.283 -1.438 -0.695", "H 2.390 -1.662 -0.745", "O 1.375 0.168 0.354", "O 1.642 0.921 -0.863", "O -0.939 0.940 -1.809", "O -0.297 1.548 1.907", "O -2.229 2.384 0.189", "H 1.296 -3.870 -0.585", "H 1.147 -1.581 1.639", "H -0.712 -2.272 -0.936", "H -1.565 2.113 0.875", "H 0.736 1.051 -1.246", "H -0.871 0.027 -1.438", "H 0.345 1.042 1.330", "H 0.223 2.263 2.302", "H -3.066 1.992 0.480", "H -1.467 1.446 -1.148"], "saddle 2": ["O 0.505 0.258 1.327", "Si 0.142 -1.386 1.018", "O 1.180 -1.520 -0.311", "H -0.696 -2.720 0.644", "O -1.541 -1.219 0.844", "O -2.131 0.361 1.088", "O 0.740 0.533 -2.172", "O -1.973 1.094 -1.596", "O 1.881 2.086 -0.136", "H -0.324 0.743 1.501", "H 0.732 -1.986 2.250", "H 1.183 -2.393 -0.730", "H -2.933 0.131 1.585", "H 0.883 -0.274 -1.629", "H 1.187 1.220 -1.629", "H -2.086 0.844 -0.652", "H -1.032 0.893 -1.800", "H 1.451 1.398 0.438", "H 2.833 1.936 -0.039"], "the products' complex": ["O 1.201 1.986 -0.213", "Si -0.418 1.862 0.181", "O -0.534 1.465 1.797", "H -1.814 -0.508 -0.103", "O -1.200 0.837 -0.762", "O -2.087 -1.396 0.294", "O 0.229 -0.819 -2.198", "O 0.179 -1.252 1.902", "O 2.023 -0.722 -0.177", "H 1.679 1.129 -0.216", "H -0.906 3.260 0.115", "H -0.290 0.530 1.994", "H -2.887 -1.212 0.808", "H -0.336 -0.139 -1.702", "H 0.540 -0.364 -2.994", "H -0.630 -1.454 1.375", "H 0.894 -1.181 1.231", "H 1.477 -0.881 -0.992", "H 2.881 -1.141 -0.338"]}, "run_times": ["search by a learned potential (OrbMol-v2) plus a model of solvation, 2 runs (12 to 19 atoms): 329 to 1,021 s each on 16 vCPUs (AMD EPYC).", "convergence of saddles, with the descents to their ends, by B3LYP-D4 in C-PCM water, in PySCF, 2 runs (19 atoms): 403 to 458 s each on 8 vCPUs (Intel Xeon).", "relaxation of the lowest candidates by B3LYP-D4 in C-PCM water, in PySCF, 3 runs (19 atoms): 178 to 205 s each on 8 vCPUs (AMD EPYC, Intel Xeon).", "vibrations by B3LYP-D4 in C-PCM water, in PySCF, 5 runs (19 atoms): 209 to 376 s each on 16 vCPUs (AMD EPYC, Intel Xeon).", "search by a learned potential (OrbMol-v2) plus a model of solvation, 4 runs (3 to 8 atoms): 10 to 155 s each on 4 vCPUs (AMD EPYC).", "relaxation of the lowest candidates by B3LYP-D4 in C-PCM water, in PySCF, 5 runs (3 to 12 atoms): 17 to 139 s each on 4 vCPUs (AMD EPYC).", "vibrations by B3LYP-D4 in C-PCM water, in PySCF, 5 runs (3 to 12 atoms): 7 to 170 s each on 4 vCPUs (AMD EPYC).", "def2-TZVPD single points in PySCF, in four functionals in SMD water, and in ωB97M-V also in C-PCM and a vacuum, 10 runs (3 to 19 atoms): 18 to 532 s each on 4 vCPUs (AMD EPYC, Intel Xeon)."]}